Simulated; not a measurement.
{"formula": "BaCeO3", "space_group": "Pnma", "property": "effective masses", "method": {"name": "r²SCAN without spin–orbit coupling or phonons, as the bare bands' conductivity masses, averaged over each edge's carriers at 300 K", "program": "The DFT code and BoltzTraP2 26.3.1"}, "notes": ["A carrier's mass is the harmonic mean over directions.", "The distance to the next band is the least at one k-point, among the states within 0.1 eV of the edge.", "Values are capped at 50 mₑ. A heavier mass is only rough, and the interpolation's noise can make it far too light.", "The remaining notes are on the crystal's structure and ground state.", "The gap in r²SCAN is typically 20 to 30% too narrow, by our tests."], "caution": "Some of these results are doubtful; see the notes after them.", "structure": {"cell": {"a": 6.238, "b": 8.799, "c": 6.249}, "sites": [["Ba", "4c", 0.0228, 0.25, 0.4927], ["Ce", "4a", 0, 0, 0], ["O", "4c", 0.4827, 0.25, 0.5789], ["O", "8d", 0.2215, 0.5427, 0.7224]], "relaxed_in": "r²SCAN", "starting_structure": "a measured one from the Crystallography Open Database"}, "values": {"electron_mass_mₑ": "over 50", "electron_masses_by_direction_mₑ": {"along a": "over 50", "along b": "over 50", "along c": "over 50"}, "electron_density_of_states_mass_mₑ": 49, "effective_density_of_conduction_states_at_300_K_per_cm3": 8.7e+21, "conduction_bottom_at": "Γ", "distance_to_the_next_conduction_band_eV": 0.0, "hole_mass_mₑ": 2.0, "hole_masses_by_direction_mₑ": {"along a": 1.5, "along c": 2.1, "along b": 2.6}, "hole_density_of_states_mass_mₑ": 2.4, "effective_density_of_valence_states_at_300_K_per_cm3": 9.4e+19, "valence_top_at": "Γ", "distance_to_the_next_valence_band_eV": 0.0}, "ground_state": {"method": "r²SCAN", "program": "dft", "energy_above_hull_meV_per_atom": 0, "magnetic_order": "none"}, "notes_on_the_results": {"notes": ["Electrons, whose edge lies at Γ: 170 mₑ along a, 200 along b and 380 along c, with a harmonic mean of 230. Their density-of-states mass, with all bands and valleys, is 49.5 mₑ. At the edge's own wavevector, the next band lies 0.01 eV higher. Among the states within 0.1 eV of the edge, that vertical distance falls to zero.", "The conduction band may be cerium's 4f, which r²SCAN misplaces."], "on_the_method": {"known_error": "We have no test on bands as narrow as its electrons', whose masses depend strongly on the functional, and whose real carriers often hop as small polarons."}}, "run_times": {"this_property": ["r²SCAN single point with band energies, 5 runs (20 atoms, 36 k-points): from 9 s (bands at 36 k-points) to 32 s (bands at 320 k-points) on 16 vCPUs (AMD EPYC), summing to 1.8 min.", "r²SCAN single point with band energies (20 atoms, 36 k-points, bands at 12 k-points): 17 s on 4 vCPUs (AMD EPYC).", "BoltzTraP2, band interpolation and Boltzmann transport (20 atoms, 28 bands, 483 irreducible k-points): 32 s on 4 vCPUs (AMD EPYC).", "Together these used 32 vCPU-minutes."]}}